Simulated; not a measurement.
{"formula": "CaBiO3", "space_group": "C2/m", "property": "electric field gradients and quadrupole couplings", "method": {"name": "r²SCAN", "program": "dft", "known_error": "In our tests on 74 crystals, 83 quadrupole couplings of various elements lay typically 10% from the measured ones, and within 25% four times in five, though small ones can be far off."}, "notes": ["The gradients are for atoms at rest. Vzz is the tensor's principal value of largest size. A coupling is the size of eQVzz/h, for the isotope's tabulated quadrupole moment Q (Stone, IAEA, INDC(NDS)-0833, 2021, and for Bi arXiv:2503.19488). A site's number counts its element's sites in the structure's order. The gradients are calculated with harder PAW data than usual, which can change the gradients at elements other than Bi by about a tenth.", "Spin–orbit coupling is left out, which can move the gradients at and beside Bi. In our tests it moved some heavy elements' by next to nothing, and Bi's in Bi₂Se₃ by over half."], "values": {"sites": {"Ca": {"Vzz_1e21_V_per_m2": -2.73, "asymmetry": 0.79, "isotope": "43Ca", "quadrupole_coupling_size_MHz": 2.7, "highest_NQR_line_MHz": 0.539}, "Bi1": {"Vzz_1e21_V_per_m2": 6.32, "asymmetry": 0.61, "Vzz_axis": "along a (towards a neighbouring O)", "isotope": "209Bi", "quadrupole_coupling_size_MHz": 64.5, "highest_NQR_line_MHz": 10.4}, "Bi2": {"Vzz_1e21_V_per_m2": -4.63, "asymmetry": 0.56, "Vzz_axis": "along a", "isotope": "209Bi", "quadrupole_coupling_size_MHz": 47.2, "highest_NQR_line_MHz": 7.66}, "O1": {"Vzz_1e21_V_per_m2": 11.0, "asymmetry": 0.17, "isotope": "17O", "quadrupole_coupling_size_MHz": 6.79, "highest_NQR_line_MHz": 2.03}, "O2": {"Vzz_1e21_V_per_m2": 9.53, "asymmetry": 0.07, "isotope": "17O", "quadrupole_coupling_size_MHz": 5.9, "highest_NQR_line_MHz": 1.77}}}, "structure": {"cell": {"a": 10.155, "b": 5.992, "c": 5.847, "beta": 123.99}, "sites": [["Ca", "4i", 0.2483, 0, 0.7111], ["Bi", "2a", 0, 0, 0], ["Bi", "2d", 0, 0.5, 0.5], ["O", "4i", 0.2677, 0, 0.1259], ["O", "8j", 0.0807, 0.2572, 0.3452]], "relaxed_in": "r²SCAN", "starting_structure": "a calculated one from the Alexandria database"}, "ground_state": {"method": "r²SCAN", "program": "dft", "energy_above_hull_meV_per_atom": 61, "magnetic_order": "none"}, "notes_on_the_results": {"notes": ["By Löwdin's projections, Bi1's p orbital along the axis of Vzz holds 0.54 electrons, and the two across it 0.54 each on average; Bi2's p orbital along the axis of Vzz holds 0.57 electrons, and the two across it 0.58 each on average. These counts move charge from anions to cations, so they compare only between sites with like neighbours, and to about 0.03 electron. In our tests an imbalance of under 0.2 electron followed the gradient poorly.", "The remaining notes are on the crystal's structure and ground state.", "The crystal lies 61 meV per atom above another structure of this formula, one from OQMD in space group R3.", "At its size, the gap in r²SCAN is typically 20 to 40% too narrow, by our tests, and can be under half the real one."]}, "run_times": {"this_property": ["r²SCAN single point with electric field gradients (10 atoms, 294 k-points, 800 eV cutoff): 44 s on 4 vCPUs (AMD EPYC).", "r²SCAN single point (10 atoms, 294 k-points): 27 s on 4 vCPUs (AMD EPYC).", "Together these used 4.7 vCPU-minutes."]}}